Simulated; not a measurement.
{"formula": "Gd3Y13O24", "space_group": "P1", "property": "refractive index and optical absorption", "method": {"name": "r²SCAN by independent particles, moved to HSE06's gap, without excitons, local fields, phonons or spin–orbit coupling", "program": "dft", "known_error": "We have no test on magnets, and in our tests on 54 other crystals with direct gaps over 1.2 eV, it missed the refractive index measured below the gap by 3% on average."}, "notes": ["In a magnet one shift for all transitions is crude, and those within an ion's own shell, which colour many such crystals, are missing. r²SCAN misplaces the f levels of Gd, so the transitions from or to them are unreliable.", "The remaining notes are on the crystal's structure and ground state.", "The gap in r²SCAN is typically 20 to 30% too narrow, by our tests.", "r²SCAN can choose the wrong magnetic order, or give one to a crystal that really has none."], "caution": "The crystal's structure or ground state is in some doubt; see the notes after the results.", "values": {"refractive_index_at_long_wavelengths": 1.9, "electronic_permittivity": 3.6, "refractive_index_at_589_nm": 1.93, "birefringence_at_long_wavelengths": 0.0, "birefringence_at_589_nm": 0.0, "abbe_number": 44, "onset_of_direct_absorption_at_1_per_μm_eV": 5.62, "onset_above_band_gap_eV": 0.09, "onset_of_direct_absorption_at_10_per_μm_eV": 6.37, "direct_absorption_at_589_nm_per_μm": 0, "efficiency_of_an_ideal_solar_cell_0.5_μm_thick_by_direct_absorption_percent": 0.0}, "structure": {"cell": {"a": 9.208, "b": 9.224, "c": 9.224, "alpha": 109.5, "beta": 109.43, "gamma": 109.44}, "sites": [["Gd", "1a", 0, 0, 0], ["Gd", "1a", 0.0318, 0.2173, 0.7483], ["Gd", "1a", 0.8128, 0.5308, 0.781], ["Y", "1a", 0.0321, 0.7165, 0.2502], ["Y", "1a", 0.0654, 0.5007, 0.5638], ["Y", "1a", 0.2506, 0.4686, 0.2832], ["Y", "1a", 0.2818, 0.2492, 0.5306], ["Y", "1a", 0.283, 0.7504, 0.032], ["Y", "1a", 0.3153, 0.0322, 0.7806], ["Y", "1a", 0.4981, 0.998, 0.4976], ["Y", "1a", 0.5309, 0.7827, 0.8137], ["Y", "1a", 0.532, 0.2816, 0.3131], ["Y", "1a", 0.564, 0.4995, 0.0642], ["Y", "1a", 0.7483, 0.966, 0.2804], ["Y", "1a", 0.7813, 0.25, 0.0333], ["Y", "1a", 0.781, 0.7483, 0.5294], ["O", "1a", 0.0104, 0.218, 0.4856], ["O", "1a", 0.0111, 0.4893, 0.303], ["O", "1a", 0.0216, 0.2639, 0.0031], ["O", "1a", 0.0462, 0.4827, 0.8028], ["O", "1a", 0.0523, 0.9752, 0.7678], ["O", "1a", 0.0555, 0.7918, 0.046], ["O", "1a", 0.239, 0.9784, 0.4994], ["O", "1a", 0.2533, 0.2109, 0.2636], ["O", "1a", 0.2722, 0.7823, 0.7928], ["O", "1a", 0.2931, 0.7178, 0.2705], ["O", "1a", 0.316, 0.2917, 0.8008], ["O", "1a", 0.3244, 0.5205, 0.5638], ["O", "1a", 0.51, 0.7068, 0.0203], ["O", "1a", 0.5111, 0.5209, 0.2916], ["O", "1a", 0.5206, 0.0198, 0.2592], ["O", "1a", 0.5413, 0.2381, 0.0624], ["O", "1a", 0.5499, 0.2773, 0.5705], ["O", "1a", 0.5543, 0.0116, 0.7608], ["O", "1a", 0.7369, 0.7383, 0.7567], ["O", "1a", 0.7476, 0.9854, 0.5387], ["O", "1a", 0.7709, 0.4772, 0.9921], ["O", "1a", 0.7889, 0.0208, 0.0728], ["O", "1a", 0.8126, 0.5091, 0.5171], ["O", "1a", 0.8237, 0.7601, 0.3023]], "relaxed_in": "r²SCAN", "starting_structure": "a calculated one from the Materials Project"}, "ground_state": {"method": "r²SCAN", "program": "dft", "energy_above_hull_meV_per_atom": 1, "magnetic_order": "ferrimagnetic", "kind_of_order_is_decided_in_this_method": false}, "notes_on_the_results": {"notes": ["Every transition is moved up by 1.08 eV, which makes the least direct gap 5.54 eV, as in HSE06. The band gap in HSE06 is 5.52 eV, and without a phonon or the flip of a spin nothing is absorbed between the two.", "The transition across r²SCAN's least direct gap, at Γ, is allowed: its Kane energy 2|p|²/m is 1.94 eV, as a mean over polarisations. That is summed over the 3 transitions within about 0.03 eV of the lowest. Another strong transition lies only 0.09 eV higher, and isn't counted.", "The polarisations' onsets lie close together: their spread, from where one reaches 1 per μm to where all do, is 0.04 eV.", "Up to 13 eV, the mean ε₂, smoothed, has a peak of 5.4 at 11.1 eV.", "The onsets share the error of HSE06's gap. In our tests on crystals other than halides to which it gave 4 to 6 eV, HSE06 missed 14 measured band gaps by 0.4 eV on average, nearly always too narrow, and 28 edges of absorption by as much, either way.", "The remaining notes are on the crystal's structure and ground state.", "The magnetic order is undecided, since the lowest states are too close to rank with confidence."]}, "run_times": {"this_property": ["HSE06 single point with band energies (40 atoms, 2×2×2 k-mesh, bands at 1 k-point, spin-polarised): 56 s on 32 vCPUs (AMD EPYC).", "r²SCAN single point with independent-particle optics, 2 runs (40 atoms, 4×4×4 k-mesh, spin-polarised): 6.0 min (1 k-point for the optics, 172 empty bands) and 56 min (227 empty bands) on 16 vCPUs (AMD EPYC).", "Together these used 17 vCPU-hours."]}}